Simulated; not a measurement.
{"formula": "Ni2MnGeO6", "space_group": "R3", "property": "spontaneous polarisation and its reversal", "method": {"name": "r²SCAN+U (U = 2.4 eV on Ni and 1.7 eV on Mn), by the Berry phase along a path from a relaxed non-polar structure, at 0 K", "program": "The DFT code, with our own scripts for that structure, the path, the branch and the barrier", "known_error": "In our tests on 22 ferroelectric phases, the polarisation at 0 K was typically 28% from the one measured at finite temperature and usually too high, by half or more in all five with barriers under 5 meV per atom. At worst it was 6.6 times the measured one in SrBi₂Ta₂O₉ and 3.5 times in Sn₂P₂S₆, or 1.9 and 2.3 times other published values, which we took up only after seeing those misses. No measurement tests the barrier or the field."}, "notes": ["The polarisation is the change from the reference, a non-polar structure halfway to the reversed crystal, on the one branch that the Berry phase follows over 10 points of a path from there to the crystal, which are interpolated and not relaxed. It is the charge that this route carries, and one that moves other atoms, or turns whole molecules, can give another size or the opposite sign.", "The reference was relaxed with its symmetry held, and is given with its own axes, origin and order of sites.", "The shifts of the crystal's sites run from the reference to the crystal, and are measured from the mean of the O atoms.", "The ideal field comes from the path's steepest slope of the energy against the polarisation, with the whole crystal turning over at once. Real crystals switch at far lower fields, by moving the walls between domains, if they don't break down first.", "The search went on to far references, which take a large shear, or a shift of over 1.2 Å for some atom or 0.56 Å as a root mean square.", "Of five far references that were found, DFT was given only the one that a learned potential, PET-OMat, chose after relaxing each itself. No value here is the potential's.", "References were sought only in the crystal's primitive cell. An antipolar order that needs a larger cell wasn't tried, and could lie far lower, even below the crystal.", "The remaining notes are on the crystal's structure and ground state.", "In our tests on oxides, the gap in r²SCAN with a U missed measured ones by 0.5 eV on average, and was about as often too wide as too narrow.", "r²SCAN+U can choose the wrong magnetic order, or give one to a crystal that really has none."], "caution": "Some of these results are doubtful; see the notes after them.", "structure": {"cell": {"a": 4.963, "c": 13.244}, "sites": [["Ni", "3a", 0, 0, 0], ["Ni", "3a", 0, 0, 0.4997], ["Mn", "3a", 0, 0, 0.204], ["Ge", "3a", 0, 0, 0.7065], ["O", "9b", 0.0462, 0.3471, 0.7729], ["O", "9b", 0.0485, 0.6997, 0.2742]], "relaxed_in": "r²SCAN+U (U = 2.4 eV on Ni and 1.7 eV on Mn)", "starting_structure": "a calculated one from the Alexandria database"}, "values": {"spontaneous_polarisation_μC_per_cm2": 89.0, "switching_barrier_upper_bound_meV_per_atom": 194, "polar_well_depth_upper_bound_meV_per_atom": 79.7, "ideal_switching_field_upper_bound_MV_per_cm": 112, "its_components_along_the_axes_μC_per_cm2": {"c": 89.0}, "quanta_between_branches_μC_per_cm2": {"c": 225}, "shifts_along_the_polarisation_Å": {"Ni1": 1.47, "Ni2": 0.11, "Mn": 0.18, "Ge": 0.22, "O1": -0.06, "O2": 0.06}, "reference_band_gap_eV": 1.12, "reference_energy_above_the_crystal_meV_per_atom": 79.7, "reference_structure": {"space_group": "R-3", "cell": {"a": 5.001, "c": 13.276}, "sites": [["Ni", "6c", 0, 0, 0.301], ["Mn", "3a", 0, 0, 0], ["Ge", "3b", 0, 0, 0.5], ["O", "18f", 0.0123, 0.3872, 0.2541]]}}, "ground_state": {"method": "r²SCAN+U", "program": "dft", "energy_above_hull_meV_per_atom": 79, "magnetic_order": "ferrimagnetic", "kind_of_order_is_decided_in_this_method": false}, "notes_on_the_results": {"notes": ["Those differ slightly, which adds to the error of any difference between the runs, and can by itself fail a check.", "The path has a hump, 46% of the way from the crystal to the reference. It may be far smaller or absent on a better path, and another route could be easier. Without the hump, the barrier would be the reference's own height.", "The path has a gap at every point that was calculated.", "Another reference, in space group R32, lies 232 meV per atom above the crystal. Its unrelaxed path's barrier is 232 meV per atom. By that route the polarisation would be 136 μC/cm² along −c, since other atoms end in other places, and so more or less charge is carried across the crystal.", "A far one, in space group R-3m, lies 738 meV per atom above the crystal. It gives no polarisation, since it came out with no gap, or one under 0.15 eV, which in a magnet may be a failing of the calculation.", "The remaining notes are on the crystal's structure and ground state.", "The magnetic order is undecided, since the lowest states are too close to rank with confidence."]}, "run_times": {"this_property": ["r²SCAN+U relaxation, 3 runs (10 atoms, spin-polarised): from 11 s (108 k-points, 2 steps) to 27 s (100 k-points, 13 steps) on 4 vCPUs (Intel Xeon), summing to 57 s.", "r²SCAN+U single point, 2 runs (10 atoms, 432 k-points, spin-polarised): 36 to 50 s each on 4 vCPUs (Intel Xeon).", "r²SCAN+U single point with band energies, 3 runs (10 atoms, 432 k-points, spin-polarised): from 6 s (bands at 10 k-points) to 21 s (bands at 66 k-points) on 16 vCPUs (Intel Xeon), summing to 38 s.", "r²SCAN+U single point with band energies (10 atoms, 432 k-points, bands at 17 k-points, spin-polarised): 30 s on 4 vCPUs (Intel Xeon).", "r²SCAN+U single point with Berry-phase polarisation, 18 runs (10 atoms, 7×7×7 k-mesh, spin-polarised): 19 to 64 s each on 4 vCPUs, summing to 12 min.", "The learned potential PET-OMat, screening of polarisation-switching paths (10 atoms, 5 paths): 34 s on 4 vCPUs (AMD EPYC).", "r²SCAN+U relaxation (10 atoms, 100 k-points, spin-polarised, 8 steps): 2.6 min on 4 vCPUs (Intel Xeon).", "r²SCAN+U relaxation, 2 runs (10 atoms, spin-polarised): 41 s (1,024 k-points, 2 steps) and 2.3 min (432 k-points, 11 steps) on 16 vCPUs (Intel Xeon).", "Together these used 2.2 vCPU-hours."]}}